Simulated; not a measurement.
{"formula": "Ba2GeS4", "space_group": "Pnma", "property": "point defect", "of": {"defect": "S vacancy", "site": ["S", "4c", 0.1877, 0.25, 0.4062]}, "method": {"name": "r²SCAN+rVV10 supercell at one k-point, searched from several starting structures in PBEsol, corrected for its size, and set against HSE06's band edges", "program": "VASP 6.6.1, with our DFT code for the band edges and the permittivity, and pydefect 0.10.1 for the correction", "known_error": "Seven anion vacancies' levels were 0.6 eV from measured ones on average; formation energies were 0.5 eV off for Schottky and Frenkel pairs, nearly all in halides, and a like calculation of neutral oxygen vacancies was 0.8 eV off."}, "notes": ["Charges from +2 to 0 were calculated, in a supercell of 56 atoms whose images lie 11.3 Å apart. There, at one mean-value k-point, away from Γ, VASP relaxed seven defect structures with PBEsol, and then, with r²SCAN+rVV10, the best at each charge that the defect held. A relaxation stops, often at its first step in the second functional, once it is predicted to gain under 4 meV more in the first or 8 meV in the second, and that gain is counted. One that runs out of steps may have up to 50 meV left. The size correction (after Kumagai and Oba) uses a static permittivity of 13 to 21 by axis.", "The remaining notes are on the crystal's structure and ground state.", "A real form can lie above another if it is made at high pressure or temperature. DFT can also misrank two forms, as r²SCAN puts rutile above anatase, and hcp Co above bcc.", "The gap in r²SCAN+rVV10 is typically 20 to 30% too narrow, by our tests."], "caution": "Some of these results are doubtful; see the notes after them.", "structure": {"cell": {"a": 8.963, "b": 6.831, "c": 12.279}, "sites": [["Ba", "4c", 0.0186, 0.25, 0.1704], ["Ba", "4c", 0.3738, 0.25, 0.9179], ["Ge", "4c", 0.2725, 0.25, 0.5754], ["S", "4c", 0.0161, 0.25, 0.9048], ["S", "4c", 0.1877, 0.25, 0.4062], ["S", "8d", 0.1743, 0.5131, 0.6471]], "relaxed_in": "r²SCAN+rVV10", "starting_structure": "a measured one from the Crystallography Open Database"}, "values": {"host_band_gap_eV": 3.37, "stable_charges": [2, 1, 0], "further_charges_may_be_stable": true, "transition_levels": [{"charges": "+2/+1", "above_valence_band_eV": 1.18, "below_conduction_band_eV": 2.19}, {"charges": "+1/0", "above_valence_band_eV": 1.26, "below_conduction_band_eV": 2.11}], "formation_energy_with_fermi_level_at_valence_band_top_eV": {"+2": -1.48, "+1": -0.3, "0": 0.96}, "formation_energy_with_fermi_level_in_mid_gap_eV": 0.96, "growth_for_these_energies": {"favours_the_defect": "most", "chemical_potentials_from_elements_at_0_K_eV": {"S": -0.95}, "in_equilibrium_with": ["elemental Ge", "solid Ba₃GeS₅ from the Materials Project"]}, "opposite_growth": {"chemical_potentials_from_elements_at_0_K_eV": {"S": 0.0}, "in_equilibrium_with": ["elemental S"], "adds_to_formation_energy_eV": 0.96}, "unpaired_electrons": {"+2": 0, "+1": 1, "0": 0}, "capture_of_a_carrier": {"charge_before": 1, "captures": "electron", "zero_phonon_line_eV": 2.11, "relaxation_energy_eV": 1.01, "mean_phonon_energy_meV": 29, "huang_rhys_factor": 34.4, "classical_barrier_to_nonradiative_capture_eV": 0.3, "emission_peak_if_radiative_eV": 1.1, "emission_width_at_300_K_eV": 0.56}}, "ground_state": {"method": "r²SCAN+rVV10", "program": "our DFT code", "energy_above_hull_meV_per_atom": 15, "magnetic_order": "none"}, "notes_on_the_results": {"notes": ["The perfect crystal gains by a distortion that a defect or a carrier set off in another calculation, so it is probably unstable at 0 K, and these numbers are for the undistorted form.", "From another starting structure this defect rearranged the whole cell, so a lower form exists, its energies are upper limits, and its levels may be wrong.", "Aligned by the mean electrostatic potential, HSE06's valence-band top lies 0.38 eV below r²SCAN+rVV10's, and its conduction-band bottom 0.23 eV above r²SCAN+rVV10's, whose gap is 2.76 eV with the supercell's settings. Unless it is said below, a deep level stays put while those edges move, so its depth changes by that edge's shift.", "At a charge of +2, its nearest Ge (at first 2.21 Å away) moves about 0.35 Å outwards. At a charge of +1, with one unpaired electron and 59% of the atoms' spin on one Ge and one S, its nearest Ge (at first 2.21 Å away) moves about 0.2 Å inwards. At a charge of 0, its nearest Ge (at first 2.21 Å away) moves about 0.55 Å inwards.", "At a charge of +1 the defect can capture an electron from the conduction-band bottom, which frees 2.11 eV. The atoms then move, by 8.3 amu^½ Å in mass-weighted distance, and give 1.01 eV to phonons, so the emission peaks at 1.10 eV. Of that relaxation, 0.23 eV is the correction for the cell's size, mostly for the ions' polarisation beyond it. The motion and its forces are only those within the cell. By the forces that set off that motion, the phonons' mean energy is 29 meV, and so the Huang–Rhys factor is 34. That makes the band 0.40 eV wide at half its height in the cold, and 0.56 eV at 300 K. The two states' parabolas cross 0.30 eV up, which is the classical barrier to capture without light. Any error in HSE06's gap passes into these energies. Stiff modes rule the phonons' mean energy, so the Huang–Rhys factor is a lower bound. The electron is taken from its band's edge, though by this method it first traps itself in this crystal, by 0.47 eV, which would lower the zero-phonon line by as much. In our tests in GaN, this method's emission peaks were 0.15 to 0.9 eV too low.", "It didn't settle on every site, so a lower one may have been missed. No run was made at a negative charge, since the search stops where PBEsol shows no level of the defect's own for more electrons, so such a state isn't ruled out.", "With the Fermi level less than 0.74 eV above the valence-band top its energy is below zero, so it would form until it had pushed the Fermi level back.", "The charge +1 is stable by only 0.04 eV, which is within this method's error, so it may not be stable at all. HSE06 often makes so wide a gap too narrow, by a few tenths of an eV or, in the widest, by over 2 eV, so levels may lie further from one edge or both than is given, and one just inside the true gap may be missed. The edges' error also passes into the formation energies of charged states, and of those with a shallow or localised carrier.", "The remaining notes are on the crystal's structure and ground state.", "The crystal lies 15 meV per atom above another structure of this formula, one built by analogy with a form of Sr₂GeS₄, in space group P2_1/m."]}, "run_times": {"this_property": ["Our DFT code, r²SCAN single point (28 atoms, 18 k-points): 24 s on 4 vCPUs (AMD EPYC).", "Our DFT code, r²SCAN single point (28 atoms, 48 k-points): 8 s on 16 vCPUs (AMD EPYC).", "Our DFT code, r²SCAN single point with band energies, 2 runs (28 atoms, 18 k-points): 13 s (bands at 19 k-points) and 22 s (bands at 44 k-points) on 16 vCPUs (AMD EPYC).", "Our DFT code, HSE06 single point with band energies (28 atoms, 18 k-points, bands at 1 k-point): 3.6 min on 32 vCPUs (AMD EPYC).", "Our DFT code, r²SCAN single point with band energies (28 atoms, 32 k-points, bands at 4 k-points): 14 s on 16 vCPUs (AMD EPYC).", "Our DFT code, r²SCAN DFPT Γ-point phonons, permittivity and Born charges with their ground state (28 atoms, 24 k-points, further k-points of its own for the field's response): 3.8 min on 16 vCPUs (AMD EPYC).", "pydefect, finite-size charge corrections, 9 runs: 3 s each on 4 vCPUs (AMD EPYC), summing to 27 s.", "Its runs, timed or not, include those on the perfect crystal, and any on an element, but not those behind its hull of competing phases."]}}